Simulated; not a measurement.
{"formula": "Tb6Al3Si", "space_group": "I4/mcm", "property": "Bader charges", "method": {"name": "r²SCAN, with Bader's analysis of the density", "program": "our DFT code", "known_error": "In our tests on ten compounds of lanthanides with 4f in the core, our DFT code's charge on the lanthanide was 0.03 to 0.08 e higher than VASP's, and no other element's differed by more."}, "notes": ["Sites are numbered by element in the order of the structure's list, and are given only where an element's atoms differ by 0.05 e or more.", "A Bader charge is not an oxidation state: in a salt it's usually smaller, and in an alloy it also counts how the atoms share the space.", "Our own script averages the atoms' charges, and gives any maximum of the density on a bond between two like atoms of a non-metal or metalloid to those atoms.", "Electrons between the atoms, as in an electride, count as an atom's unless the density has a maximum there.", "The remaining notes are on the crystal's structure and ground state.", "Tb is calculated as trivalent, with its 4f electrons held in the core, so their moment and levels are left out. Its PAW file is pslibrary's, regenerated with an added f projector that was set by agreement with VASP."], "caution": "The crystal's structure or ground state is in some doubt; see the notes after the results.", "values": {"mean_charges_e": {"Tb": 1.22, "Al": -1.75, "Si": -2.05}, "charges_of_unlike_sites_e": {"Tb1": 1.05, "Tb2": 1.22, "Tb3": 1.26, "Al1": -2.02, "Al2": -1.62, "Si1": -1.96, "Si2": -2.14}, "mean_basin_volumes_Å3": {"Tb": 21.0, "Al": 32.9, "Si": 33.6}}, "structure": {"cell": {"a": 11.62, "c": 15.285}, "sites": [["Tb", "8g", 0, 0.5, 0.1493], ["Tb", "8h", 0.1678, 0.6678, 0], ["Tb", "32m", 0.064, 0.1958, 0.1343], ["Al", "8h", 0.3807, 0.8807, 0], ["Al", "16l", 0.1787, 0.6787, 0.2042], ["Si", "4a", 0, 0, 0.25], ["Si", "4c", 0, 0, 0]], "relaxed_in": "r²SCAN", "starting_structure": "a calculated one from the Materials Project"}, "ground_state": {"method": "r²SCAN", "program": "our DFT code", "energy_above_hull_meV_per_atom": 33, "magnetic_order_without_4f_moments": "ferromagnetic", "kind_of_order_is_decided_in_this_method": false}, "notes_on_the_results": {"notes": ["The remaining notes are on the crystal's structure and ground state.", "The magnetic order is undecided, since a rougher run with opposed spins, which are slight within the atomic spheres, ended near or below parallel spins and wasn't followed up. DFT often gives a metal weak moments, outside its 4f shells, that the real one lacks, so this one's may not be real. In the real crystal, ordered 4f spins can induce such weak moments, and set their order."]}, "run_times": {"this_property": ["Our DFT code, r²SCAN single point with Bader charges (40 atoms, 5×5×5 k-mesh, spin-polarised): 2.7 min on 16 vCPUs (AMD EPYC)."]}}